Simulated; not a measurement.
{"film": "amorphous In₂O₃", "defect": "one added H", "method": "Plane-wave PAW DFT in VASP 6.6.1, with the potentials In_d, Ga_d_GW, Zn, O and H, at 450 eV, in a periodic amorphous cell of about 72 metal atoms, made self-consistent at the one k-point (¼, ¼, ¼). Each run begins with a rough one in PBEsol, which in a charged cell gives a BRMIX warning, as it starts from neutral atoms. Every run is a single point at a structure that r²SCAN relaxed in our DFT code, in a cell that a learned potential had quenched. A defect's structure is a minimum from a search about one site. It needn't be the lowest there, nor its charge the stable one. The cell has one defect for about 100 O, and a uniform background cancels any charge. Its O are matched to the perfect film's by the least movement, which also names any vacant site, and a distance from the defect is from the nearest of that site and its H. r²SCAN and LAK are meta-GGAs, and HSE06 is a screened hybrid. A quadrupole coupling, as NMR sees it, is C_Q = eQV_zz/h, where V_zz is the largest principal value in size of the electric field gradient at the nucleus, with the atoms at rest and no spin. η is that tensor's asymmetry, from 0 to 1, and near 1 the sign of C_Q means little. Q is 2.85783 for ²H, −25.58 for ¹⁷O, 772 for ¹¹⁵In, 107 for ⁷¹Ga and 122 for ⁶⁷Zn, in mb (Pyykkö, Mol. Phys. 116, 1328, 2018), the last good to 8%. The cores are frozen, so their polarisation is left out. The atoms described are any H, any hydroxyl's O, the nearest metal to any H on metal and, where electrons are trapped, the nearby metal or pair of metals whose spheres gain most s electrons in r²SCAN. Beside an H, those must also match the metals that hold the electrons in our DFT code. If that leaves no O or no metal, the most changed one is added, which is that within 4 Å whose 1s level the defect moves most, up or down. In, Ga and Zn count as bonded to O within 2.65, 2.35 and 2.5 Å, and to H within 2.45, 2.2 and 2.25, and H to O within 1.3.", "film's_making": "The film is modelled by 7 cubic, periodic and stoichiometric cells of 180 atoms, with no surface and no hydrogen of their own. A learned potential cooled each from a melt, at 30 K/ps from 1,900 to 700 K, at no pressure. Most compositions were cooled more slowly, but those like this one then tend to crystallise. 5 more of this film's cells were dropped for beginning to crystallise. r²SCAN relaxed the cells to zero pressure, though a cube keeps a shear stress of about 1 GPa, and aged them: it put a vacancy (neutral, and +2) or a proton at each O, or a hydride beside each metal atom, relaxed, undid that and relaxed again, and kept any form that was over 0.04 eV lower with no O–O or metal–metal bond. A wider search can still find lower ones. A sputtered or ALD film isn't made so, and its structure may differ.", "known_errors": "Against PySCF's r²SCAN with all electrons in 11 small molecules, the gradients at In, Ga and Zn were on average 10 to 12% too small with the usual potentials, and 2 to 4% with semicore ones, which free the next s and p shells. With either they were about 4% too small at O, and 3% too large at H. In four cells of amorphous InGaZnO₄, semicore potentials raised In's by 10%, Ga's by 9% and Zn's by 4%. No value here is corrected for that. In five defects' cells with the usual potentials, a cutoff of 600 eV or four k-points moved an element's in r²SCAN by under 1% on average. No larger cell was tried, and no second code has repeated a film.", "lab_check": "Against seven measured couplings of Zn, Ga and O in crystalline oxides and hydroxides, r²SCAN's median miss was 20%, which misses our bar of 15%, LAK's 20% and HSE06's 18%. r²SCAN's were 20 to 26% too small at three Ga, 43% at the one Zn, and up to 17% too large at three O. With semicore potentials, which we tried afterwards, its median miss was 18%. We found none at In or H, or in a film.", "series": "Quadrupole couplings: added H atoms in amorphous In₂O₃", "cell": {"name": "cell 6, site 78", "atoms_with_no_defect": "In72 O108", "side_Å": 13.45, "film's_density_g/cm³": 6.77}, "charge": "−1", "hydrogen_is": "a hydroxyl", "atoms_within_4_Å_of_the_defect_or_described_below,_by_their_numbers_in_this_cell,_xyz_in_Å": "H 180: 0.00 0.00 0.00; O 120: 0.29 -0.70 0.70; O 151: -0.53 1.21 -0.58; In 53: 1.86 0.74 1.44; In 7: -1.98 0.27 -1.79; O 132: 2.23 1.57 -0.48; O 129: -2.43 -1.35 -0.50; In 64: 1.07 -2.62 0.29; In 18: -1.27 2.26 1.19; In 65: -1.85 -1.59 1.50; O 78: 1.53 -1.97 -1.72; O 105: -2.13 0.37 2.18; In 33: 2.48 0.07 -1.86; O 162: 0.36 1.86 2.48; In 44: -0.20 2.94 -1.73; O 144: -0.22 -2.73 2.17; O 103: -3.07 1.91 -0.08; O 174: -1.30 1.75 -3.13; O 123: 1.40 0.31 -3.59; O 97: -1.32 -1.02 -3.49; In 59: 4.07 -1.37 0.63", "about_this_form": ["A wider search in r²SCAN has since found a lower form at this site and charge.", "In r²SCAN this form's highest filled level lies over the conduction edge or within 0.3 eV of it, so in a larger cell the band may take its electrons.", "Its H is bonded as at charge +1, and metals nearby trap the two further electrons. Except in Ga-rich films with no In, such forms nearly always lie over their site's form at +1 in HSE06, even with the Fermi level at the conduction edge.", "The film doesn't go back once this defect is undone, so its changes include a lasting rearrangement."], "nuclei": [{"nucleus": "²H of atom 180", "is": "a hydroxyl's H", "neighbours_(and_how_many_O_each_metal_has)": "nearest O at 1.027 and 1.44 Å; its O has In at 2.11 Å (5 O), In at 2.25 Å (4 O), In at 2.46 Å (5 O)", "C_Q_MHz": {"r²SCAN": 0.14, "LAK": 0.134, "HSE06": 0.14}, "η": {"r²SCAN": 0.07, "LAK": 0.08, "HSE06": 0.07}}, {"nucleus": "¹⁷O of atom 120", "is": "a hydroxyl's O", "neighbours_(and_how_many_O_each_metal_has)": "In at 2.11 Å (5 O), In at 2.25 Å (4 O), In at 2.46 Å (5 O); H at 1.027 Å", "from_the_defect_Å": 1.03, "in_the_perfect_film": "In at 2.06 Å (5 O), In at 2.15 Å (5 O), In at 2.20 Å (5 O), In at 2.33 Å (6 O)", "moved_from_there_Å": 1.94, "in_the_perfect_film_in_r²SCAN": {"C_Q_MHz": -2.43, "η": 0.47}, "C_Q_MHz": {"r²SCAN": -3.09, "LAK": -3.3, "HSE06": -3.21}, "η": {"r²SCAN": 0.94, "LAK": 0.82, "HSE06": 0.89}}, {"nucleus": "¹¹⁵In of atom 59", "is": "a metal with a share of the trapped electrons", "neighbours": "O at 2.09, 2.14, 2.21 and 2.22 Å; nearest metal In at 3.16 Å", "from_the_defect_Å": 4.34, "in_the_perfect_film": "O at 2.08, 2.11, 2.15, 2.15 and 2.19 Å; nearest metal In at 3.20 Å", "moved_from_there_Å": 0.24, "s_electrons_gained_in_r²SCAN": 0.09, "in_the_perfect_film_in_r²SCAN": {"C_Q_MHz": 257, "η": 0.25}, "C_Q_MHz": {"r²SCAN": 224, "LAK": 226, "HSE06": 235}, "η": {"r²SCAN": 0.29, "LAK": 0.28, "HSE06": 0.3}}, {"nucleus": "¹¹⁵In of atom 53", "is": "a metal with a share of the trapped electrons", "neighbours": "O at 2.12, 2.14, 2.22 and 2.25 Å; nearest metal In at 3.16 Å", "from_the_defect_Å": 2.46, "in_the_perfect_film": "O at 2.06, 2.06, 2.06, 2.21 and 2.36 Å; nearest metal In at 3.10 Å", "moved_from_there_Å": 0.64, "s_electrons_gained_in_r²SCAN": 0.07, "in_the_perfect_film_in_r²SCAN": {"C_Q_MHz": -302, "η": 0.3}, "C_Q_MHz": {"r²SCAN": -134, "LAK": -138, "HSE06": -142}, "η": {"r²SCAN": 0.71, "LAK": 0.57, "HSE06": 0.62}}], "other_atoms_within_4_Å": {"columns": "the atom (and its neighbours), its distance from the defect in Å, C_Q in MHz in the perfect film in r²SCAN, the same here in r²SCAN, LAK and HSE06, and η here in r²SCAN", "rows": ["O 151 (In3, was In4) 1.44 -2.75 3.15 2.99 3.26 0.54", "In 7 (6 O) 2.68 328 348 346 365 0.32", "O 132 (In3, was In4) 2.77 2.20 5.16 4.77 5.45 0.10", "O 129 (In4) 2.82 -1.54 -1.73 -1.57 -1.89 0.57", "In 64 (5 O) 2.84 -177 -155 -155 -168 0.82", "In 18 (6 O) 2.85 98 89 88 -94 0.97", "In 65 (5 O, was 4 O) 2.87 -279 332 327 348 0.32", "O 78 (In4) 3.03 1.70 1.40 1.23 1.50 0.52", "O 105 (In4) 3.07 5.08 4.60 4.35 4.81 0.67", "In 33 (5 O, was 6 O) 3.10 211 216 214 229 0.45", "O 162 (In4) 3.12 -2.35 1.72 1.55 1.87 0.94", "In 44 (5 O, was 6 O) 3.42 173 -182 -179 -194 0.96", "O 144 (In4, was In3) 3.50 4.91 -3.05 -2.87 -3.16 0.39", "O 103 (In4) 3.62 1.29 2.02 1.95 2.10 0.62", "O 174 (In4) 3.82 2.17 1.26 1.15 1.36 0.81", "O 123 (In3) 3.86 4.12 4.25 3.87 4.55 0.89", "O 97 (In4) 3.87 -1.64 -1.78 -1.60 -1.95 0.33"]}, "run_times": ["r²SCAN ground state, with core levels and field gradients, in VASP, 2 runs (180 to 181 atoms): 427 to 550 s each on 16 vCPUs (AMD EPYC, Intel Xeon).", "LAK ground state, with core levels and field gradients, in VASP (181 atoms): 843 s on 16 vCPUs (Intel Xeon).", "HSE06 ground state, with core levels and field gradients, in VASP (181 atoms): 3,204 s on 16 vCPUs (AMD EPYC)."]}